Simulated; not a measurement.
{"formula": "C2H8N4O4Se", "space_group": "P-1", "property": "orbital make-up of the electronic states", "method": {"name": "r²SCAN+rVV10, with Löwdin's projections of the states", "program": "our DFT code", "known_error": "In our tests on 61 crystals, our DFT code and VASP agreed within 0.05 eV on a centre and 1 point on a share nine times in ten, but another choice of orbitals often changes a share by 10 to 60% of itself, and typically moves a centre by 0.1 eV, or by 0.3 for an early metal's d and 0.7 for a metal's p."}, "notes": ["Our DFT code projects the states on free atoms' orbitals, made orthogonal by Löwdin's method, and our own script averages over energy, so counts and shares are approximate.", "A shell's centre is the mean energy of the middle 80% of its filled states, over all its element's atoms, and its marks are the means around their 10% and 90% points. Its count includes its share of the bonds, so a formally empty shell has one too.", "Energies are from the valence-band top, and states are counted down to −12 eV. A shell may have gaps between its marks, so its centre is a mean and needn't be a level. Weight in a distant band can pull a mark far out, and the centre too.", "The shares of the highest filled and the lowest empty state are means over any states that are degenerate with them. Those within 0.3 eV can differ, since a flatter band nearby can outweigh that state.", "The rest of the states lies in shells that aren't named, such as most elements' outer s, or in no orbital, as between the atoms.", "These states are calculated without spin–orbit coupling, which would split Se 4p.", "The remaining notes are on the crystal's structure and ground state.", "In a crystal of molecules, the gap in r²SCAN+rVV10 was typically 35 to 45% narrower than by G₀W₀ in our tests."], "caution": "Some of these results are doubtful; see the notes after them.", "values": {"filled_shells": {"C 2p": {"electrons_per_atom": 1.8, "centre_eV": -6.49, "lower_mark_eV": -10.2, "upper_mark_eV": -4.3}, "H 1s": {"electrons_per_atom": 0.5, "centre_eV": -7.64, "lower_mark_eV": -10.6, "upper_mark_eV": -5.2}, "O 2p": {"electrons_per_atom": 4.9, "centre_eV": -2.7, "lower_mark_eV": -6.7, "upper_mark_eV": -0.7}, "N 2p": {"electrons_per_atom": 4.1, "centre_eV": -5.38, "lower_mark_eV": -10.1, "upper_mark_eV": -0.8}, "Se 4p": {"electrons_per_atom": 2.2, "centre_eV": -4.61, "lower_mark_eV": -7.5, "upper_mark_eV": -1.6}}, "shares_within_0.3_eV_of_the_valence_band_top_percent": {"O 2p": 71, "Se 4p": 11, "N 2p": 6, "the rest": 12}, "shares_within_0.3_eV_of_the_conduction_band_bottom_percent": {"C 2p": 39, "N 2p": 22, "Se 4p": 13, "O 2p": 13, "H 1s": 1, "the rest": 12}, "shares_of_the_highest_filled_state_percent": {"O 2p": 71, "Se 4p": 10, "N 2p": 6, "the rest": 12}, "shares_of_the_lowest_empty_state_percent": {"C 2p": 43, "N 2p": 25, "O 2p": 10, "Se 4p": 9, "H 1s": 1, "the rest": 12}}, "structure": {"cell": {"a": 6.687, "b": 7.603, "c": 8.024, "alpha": 65.36, "beta": 80.52, "gamma": 71.7}, "sites": [["C", "2i", 0.0351, 0.4467, 0.3062], ["C", "2i", 0.2218, 0.7299, 0.5057], ["H", "2i", 0.0536, 0.3229, 0.9461], ["H", "2i", 0.0573, 0.1592, 0.6138], ["H", "2i", 0.1439, 0.9614, 0.2638], ["H", "2i", 0.1993, 0.6307, 0.1287], ["H", "2i", 0.2798, 0.496, 0.7534], ["H", "2i", 0.3053, 0.0469, 0.934], ["H", "2i", 0.4781, 0.8246, 0.371], ["H", "2i", 0.5265, 0.6434, 0.5879], ["O", "2i", 0.1727, 0.3524, 0.4213], ["O", "2i", 0.2662, 0.138, 0.0918], ["O", "2i", 0.3245, 0.9926, 0.8356], ["O", "2i", 0.4839, 0.6448, 0.1182], ["N", "2i", 0.0654, 0.5877, 0.1427], ["N", "2i", 0.0911, 0.854, 0.3737], ["N", "2i", 0.1615, 0.5915, 0.663], ["N", "2i", 0.4194, 0.7386, 0.4914], ["Se", "2i", 0.46, 0.2315, 0.1028]], "relaxed_in": "r²SCAN+rVV10", "starting_structure": "a measured one from the Crystallography Open Database"}, "ground_state": {"method": "r²SCAN+rVV10", "program": "our DFT code", "energy_above_hull_meV_per_atom": 121, "magnetic_order": "none"}, "notes_on_the_results": {"notes": ["What a shell has below the lowest energy that is counted, as in the 2s bands of N, O and F, is left out, so its count can be short. That limit may run through a band here, so the marks and centres of C 2p, H 1s and N 2p may depend on it.", "The remaining notes are on the crystal's structure and ground state.", "Its volume ends 6% smaller than in the measured structure from which it began. The calculation leaves out thermal and zero-point expansion."]}, "run_times": {"this_property": ["Our DFT code, r²SCAN+rVV10 single point with density of states (38 atoms, 4×4×4 k-mesh, 648-point k-mesh for the density of states): 85 s on 16 vCPUs (AMD EPYC)."]}}